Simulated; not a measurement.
{"formula": "Mg8Ag6Sn", "space_group": "R-3", "property": "Mössbauer parameters", "of": {"nucleus": "119Sn"}, "method": {"name": "r²SCAN", "program": "dft", "known_error": "In our tests its isomer shifts missed 27 measured ones by 0.12 mm/s on average, and its splittings were typically a quarter off, and too large for tin(II)."}, "notes": ["The parameters are for atoms at rest. Velocities are for the γ ray of 23.87 keV. The splitting has the sign of eQVzz, for the excited level's tabulated quadrupole moment Q of −132 mb (Stone, IAEA, INDC(NDS)-0833, 2021).", "The isomer shift is against CaSnO₃ or SnO₂, from the density at the nucleus by a straight line that is fitted to the measured shifts of 27 sites. How well it ranks similar crystals hasn't been tested.", "Spin–orbit coupling is left out, which can move the gradients at and beside Sn. In our tests it moved some heavy elements' by next to nothing, and Bi's in Bi₂Se₃ by over half."], "structure": {"cell": {"a": 7.995, "c": 17.034}, "sites": [["Mg", "6c", 0, 0, 0.3324], ["Mg", "18f", 0.0019, 0.3376, 0.7836], ["Ag", "18f", 0.0007, 0.3409, 0.9489], ["Sn", "3a", 0, 0, 0]], "relaxed_in": "r²SCAN", "starting_structure": "a calculated one from the Alexandria database"}, "values": {"sites": {"Sn": {"isomer_shift_mm_per_s": 1.99, "quadrupole_splitting_mm_per_s": -0.8, "Vzz_1e21_V_per_m2": 9.68, "asymmetry": 0, "Vzz_axis": "along c"}}}, "ground_state": {"method": "r²SCAN", "program": "dft", "energy_above_hull_meV_per_atom": 115, "magnetic_order": "none"}, "notes_on_the_results": {"notes": ["By Löwdin's projections, Sn's valence shell holds 1.73 s and 3.75 p electrons, of which the p orbital along the axis of Vzz holds 1.20 electrons, and the two across it 1.27 each on average. These counts move charge from anions to cations, so they compare only between sites with like neighbours, and to about 0.03 electron. In our tests an imbalance of under 0.2 electron followed the gradient poorly. In a few test crystals an s electron was worth about +3.6 mm/s of shift, and a p electron −0.4."]}, "run_times": {"this_property": ["r²SCAN single point with electric field gradients, 2 runs (15 atoms): 6 s (324 k-points) and 20 s (640 k-points) on 16 vCPUs.", "r²SCAN single point (15 atoms, 324 k-points): 9 s on 16 vCPUs (AMD EPYC).", "Together these used 9.3 vCPU-minutes."]}}